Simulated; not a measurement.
{"material": "amorphous SiO₂/largely crystalline HfO₂ with an oxide layer of 50% Mg and 50% Po, at 10.9×10¹⁴ cations/cm²", "family": "thinner and thicker dipole layers between amorphous silica and largely crystalline hafnia", "design": {"dopant": "Mg", "codopant": "Po", "share": 50, "cations": 12}, "added_cations_1e14_per_cm2": {"Mg": 5.44, "Po": 5.44}, "method": "Learned potentials made this structure. NEP89 quenched the two films, and PET-MAD relaxed them, and then, with every mass set to 25 u, melted the middle of the stack at 5000 K, held it at 3200 K for 4.5 ps, cooled it to 1400 K in 9 ps and then to 100 K, and relaxed it. r²SCAN at 500 eV (PAW, Γ point, dipole correction) then relaxed it for up to 12 steps, towards 0.12 eV/Å. Atoms tagged 0 stayed where the potentials put them, and those tagged 2 moved as one body. The undoped stacks' and crystalline oxides' values were calculated beforehand in the DFT code, with the same PAW files. A threshold shift is the vacuum step of a blank, which is the same stack with a layer of HfO₂, less this stack's. The blank's layer has as many cations as this one. What HSE06 adds to the blank is taken from a blank with eight. No cell was tested for whether bonds still join the silica to the hafnia.", "check_against_measurements": "At this dose the method failed its check. With La, Al and Y, mean shifts from the blank were 0.37 V off, where predicting no shift gives 0.29, though the three came out in the measured order. From the stack with no layer, which wasn't the check's zero, they were 0.20 V off. The measured values were interpolated or scaled from other doses, and the other elements and quantities are unchecked at this one. Measured with Mg alone, in other stacks: −0.2 V (Ritzenthaler et al., ICICDT 2015) and −0.5 V (Sato et al., VLSI Symposium 2008), both at unknown doses. No measured shift was compared for Po.", "limits": "There is no silicon channel, gate metal or fixed charge, and the layer was put at the interface by hand. The potentials have no explicit long-range electrostatics. PET-MAD's energies favour large dipoles more than r²SCAN's do, so it probably exaggerates differences between layers. The slab's free faces can set its gap. The melt's height is fixed by an assumed volume for each oxide, which the added thickness mostly repeats.", "note": "This is one small glass. Its step scatters from glass to glass by 0.6 to 1.2 V, depending on the layer, so only the mean of many is a prediction. A state's shares are as the DFT code divides it among the atoms, and another division would give other shares.", "zero_of_the_shifts": "The blank only adds HfO₂ to HfO₂, which should shift nothing, yet its vacuum step lies 0.41 ± 0.05 V from that of the stack with no layer, for an unknown cause. So the zero of these shifts is unsure by about that much, and those from the blank were mostly more negative than the measured ones.", "threshold_shift_of_all_cells_V": {"mean": -0.661, "standard_error": 0.072, "cells": 127, "mean_from_the_stack_with_no_layer": -0.252}, "r2SCAN": {"vacuum_step_hafnia_less_silica_eV": 0.68, "slab_gap_eV": 1.178, "highest_filled_state_shares": {"Si": 0.0, "O": 0.95, "Hf": 0.04, "Mg": 0.0, "Po": 0.0}, "lowest_empty_state_shares": {"Si": 0.02, "O": 0.41, "Hf": 0.0, "Mg": 0.0, "Po": 0.57}, "threshold_shift_V": -2.503, "largest_force_left_eV_per_angstrom": 0.098, "dopants": {"Mg": {"effective_coordination_number": 4.46, "oxygen_bond_angstrom": 2.031, "share_of_its_oxygens_on_Si": 0.23, "share_of_its_oxygens_on_Hf": 0.82}, "Po": {"effective_coordination_number": 4.05, "oxygen_bond_angstrom": 2.107, "share_of_its_oxygens_on_Si": 0.46, "share_of_its_oxygens_on_Hf": 0.46}}, "Si_O_Si_bridges": 40, "oxygens_on_one_Si": 16, "O_O_bonds": 0}, "structure_from_the_learned_potentials": {"cell_angstrom": [10.5, 10.5, 30.0], "elements": "Si Si Si O O O O O Si O O O O O O O O O Si O Si O O O Si O O O O O Si O Si O O Si Si O Si Si Si O O O Si O O O Si O O Si O Si Si O O O O O O O O Si O O O Si Si O Si Si Hf O O Hf Hf O Hf O O O O O O Hf O Hf O Hf Hf O O Hf Hf O O O O Hf O O Hf O O O O Hf Hf Hf O Hf O O O O O Hf O O O O O Hf O Hf Hf O Hf O O O Hf O Hf O O O O O Hf O O O O O O O O O O O O O Mg Po Mg Mg O O Mg Po Po Po O O O O O Po Po Mg O Mg", "tags": "101000110010010110110100101010110101100011110110011011010001100101011000122122212221121222221212122211121121112211112121112121221111222221211121111111111111111111111111111111", "positions_angstrom": [[4.898, 8.076, 11.362], [5.356, 6.507, 5.879], [5.378, 1.966, 9.172], [4.18, 5.397, 5.718], [1.628, 4.806, 5.647], [1.114, 8.47, 7.813], [1.103, 6.54, 10.48], [4.472, 1.343, 19.104], [8.049, 5.33, 6.091], [6.78, 2.412, 8.544], [0.514, 1.067, 10.672], [6.089, 2.103, 6.027], [2.906, 4.525, 7.943], [3.478, 2.842, 14.622], [0.042, 10.028, 6.015], [4.606, 3.277, 9.694], [10.102, 1.287, 17.184], [6.75, 5.894, 5.286], [3.153, 3.906, 9.397], [7.964, 3.549, 11.578], [1.043, 8.726, 6.221], [5.494, 7.998, 9.83], [2.514, 9.02, 5.662], [9.442, 9.755, 8.347], [0.589, 2.042, 9.396], [4.476, 9.098, 7.566], [3.198, 5.141, 10.428], [7.927, 3.803, 6.6], [9.98, 1.029, 14.164], [8.487, 1.21, 6.796], [9.25, 3.948, 10.695], [0.792, 9.108, 10.321], [0.017, 8.71, 8.971], [10.406, 4.449, 11.746], [3.513, 2.834, 6.006], [1.432, 10.341, 11.142], [0.399, 10.139, 14.078], [0.571, 7.324, 5.561], [4.574, 1.642, 6.379], [4.758, 7.742, 8.399], [4.55, 1.732, 14.183], [1.434, 10.166, 15.301], [5.502, 0.928, 10.39], [2.969, 0.107, 10.696], [0.358, 5.767, 6.0], [9.765, 2.909, 9.614], [3.338, 7.634, 11.204], [5.62, 6.753, 7.462], [9.351, 6.058, 8.526], [5.699, 7.137, 12.38], [8.748, 5.13, 9.694], [4.083, 9.208, 5.985], [1.967, 2.842, 9.587], [7.76, 4.822, 14.873], [9.804, 0.37, 7.219], [9.571, 7.458, 9.263], [4.896, 7.964, 5.26], [0.142, 5.61, 7.621], [4.504, 1.344, 7.983], [1.057, 6.764, 15.427], [4.18, 1.484, 12.606], [0.369, 1.413, 7.923], [4.37, 0.25, 5.561], [2.728, 4.055, 15.338], [9.456, 5.36, 5.264], [6.679, 4.927, 13.641], [3.315, 7.041, 8.566], [2.677, 6.639, 10.091], [4.373, 0.421, 11.445], [8.207, 6.273, 7.412], [3.06, 4.377, 6.319], [7.349, 2.369, 7.008], [8.58, 10.069, 17.716], [10.034, 5.216, 24.684], [6.538, 8.023, 24.739], [10.078, 2.339, 19.374], [1.288, 9.174, 24.308], [10.036, 10.466, 24.685], [8.285, 3.924, 24.313], [3.01, 1.108, 21.192], [1.286, 7.704, 22.918], [1.284, 5.18, 22.726], [3.035, 5.217, 24.679], [3.24, 4.408, 16.882], [8.535, 0.999, 19.197], [3.036, 1.341, 23.209], [9.861, 6.161, 17.237], [8.288, 9.173, 24.312], [6.533, 2.774, 24.74], [6.535, 1.337, 23.214], [1.286, 3.924, 24.307], [8.284, 2.453, 22.926], [10.053, 8.748, 14.052], [3.037, 6.591, 23.209], [8.318, 4.981, 20.637], [4.794, 10.43, 22.727], [1.384, 1.361, 19.154], [3.037, 8.027, 24.735], [4.791, 5.181, 22.728], [4.786, 3.924, 24.31], [3.009, 3.924, 20.346], [2.969, 9.03, 20.98], [9.697, 7.625, 15.753], [8.287, 7.704, 22.923], [6.404, 0.924, 20.957], [2.763, 7.12, 17.203], [8.285, 5.177, 22.729], [3.236, 7.786, 19.367], [1.379, 10.314, 20.6], [1.27, 5.631, 17.282], [4.789, 7.705, 22.921], [10.034, 1.338, 23.212], [10.268, 9.027, 17.205], [7.338, 10.328, 14.047], [10.177, 1.178, 21.105], [6.474, 6.312, 21.138], [8.285, 10.428, 22.73], [1.377, 0.171, 17.268], [6.535, 5.214, 24.686], [7.925, 8.527, 16.28], [3.12, 6.373, 21.032], [10.129, 3.834, 20.773], [1.284, 10.43, 22.725], [3.04, 2.801, 18.498], [10.039, 8.026, 24.735], [4.546, 10.428, 20.632], [4.79, 9.174, 24.31], [1.284, 2.453, 22.918], [1.277, 5.07, 20.571], [5.041, 6.98, 15.877], [2.589, 1.691, 16.938], [9.974, 6.316, 21.078], [6.537, 6.588, 23.213], [4.787, 2.455, 22.92], [10.035, 6.589, 23.211], [6.536, 10.464, 24.688], [3.037, 10.467, 24.678], [6.06, 2.37, 14.225], [3.034, 2.777, 24.733], [6.51, 3.734, 20.728], [4.783, 5.042, 20.517], [6.99, 4.901, 16.289], [10.036, 2.776, 24.737], [8.459, 3.654, 18.878], [2.213, 9.463, 18.641], [3.145, 5.393, 14.467], [8.882, 5.982, 14.656], [4.826, 6.352, 18.962], [8.579, 3.313, 14.797], [1.125, 3.942, 15.584], [1.31, 10.123, 12.711], [5.002, 3.815, 18.618], [7.992, 8.934, 19.23], [1.329, 6.544, 19.144], [8.66, 10.208, 20.743], [6.864, 5.52, 11.747], [10.328, 2.466, 15.573], [9.719, 7.558, 19.453], [1.086, 3.951, 18.572], [4.96, 9.534, 12.025], [6.539, 7.566, 19.517], [6.144, 9.54, 15.539], [7.876, 1.713, 13.5], [6.44, 2.266, 19.225], [10.345, 9.146, 20.358], [5.013, 8.86, 19.455], [8.063, 6.294, 19.164], [4.514, 0.367, 15.014], [8.575, 6.718, 11.914], [0.033, 6.397, 12.359], [3.187, 7.35, 15.192], [5.079, 5.397, 17.165], [6.87, 0.352, 16.885], [8.298, 5.149, 17.675]]}, "structure_after_r2SCAN": {"cell_angstrom": [10.5, 10.5, 30.0], "elements": "Si Si Si O O O O O Si O O O O O O O O O Si O Si O O O Si O O O O O Si O Si O O Si Si O Si Si Si O O O Si O O O Si O O Si O Si Si O O O O O O O O Si O O O Si Si O Si Si Hf O O Hf Hf O Hf O O O O O O Hf O Hf O Hf Hf O O Hf Hf O O O O Hf O O Hf O O O O Hf Hf Hf O Hf O O O O O Hf O O O O O Hf O Hf Hf O Hf O O O Hf O Hf O O O O O Hf O O O O O O O O O O O O O Mg Po Mg Mg O O Mg Po Po Po O O O O O Po Po Mg O Mg", "tags": "101000110010010110110100101010110101100011110110011011010001100101011000122122212221121222221212122211121121112211112121112121221111222221211121111111111111111111111111111111", "positions_angstrom": [[4.903, 8.013, 11.349], [5.356, 6.507, 5.879], [5.385, 1.955, 9.176], [4.18, 5.397, 5.718], [1.628, 4.806, 5.647], [1.114, 8.47, 7.813], [1.094, 6.506, 10.491], [4.929, 1.252, 19.047], [8.049, 5.33, 6.091], [6.78, 2.412, 8.544], [0.621, 1.041, 10.68], [6.089, 2.103, 6.027], [2.906, 4.525, 7.943], [4.048, 2.782, 14.66], [0.042, 10.028, 6.015], [4.609, 3.256, 9.708], [10.52, 1.143, 17.069], [6.75, 5.894, 5.286], [3.169, 3.918, 9.405], [7.957, 3.491, 11.52], [1.043, 8.726, 6.221], [5.518, 7.937, 9.823], [2.514, 9.02, 5.662], [9.442, 9.755, 8.347], [0.623, 2.024, 9.404], [4.476, 9.098, 7.566], [3.239, 5.154, 10.423], [7.927, 3.803, 6.6], [10.335, 0.895, 14.103], [8.487, 1.21, 6.796], [9.262, 3.925, 10.691], [0.832, 9.104, 10.289], [0.017, 8.71, 8.971], [10.371, 4.411, 11.786], [3.513, 2.834, 6.006], [1.567, 10.3, 11.077], [0.74, 10.001, 14.031], [0.571, 7.324, 5.561], [4.574, 1.642, 6.379], [4.758, 7.742, 8.399], [4.938, 1.597, 14.068], [1.781, 10.005, 15.246], [5.584, 0.902, 10.361], [3.085, 0.079, 10.573], [0.358, 5.767, 6.0], [9.785, 2.855, 9.646], [3.335, 7.639, 11.191], [5.62, 6.753, 7.462], [9.351, 6.058, 8.526], [5.661, 7.046, 12.381], [8.772, 5.1, 9.678], [4.083, 9.208, 5.985], [1.978, 2.857, 9.578], [8.186, 4.697, 14.763], [9.804, 0.37, 7.219], [9.561, 7.464, 9.252], [4.896, 7.964, 5.26], [0.142, 5.61, 7.621], [4.504, 1.344, 7.983], [1.503, 6.691, 15.348], [4.245, 1.388, 12.589], [0.369, 1.413, 7.923], [4.37, 0.25, 5.561], [3.164, 3.948, 15.286], [9.456, 5.36, 5.264], [6.975, 4.94, 13.677], [3.315, 7.041, 8.566], [2.643, 6.636, 10.094], [4.458, 0.36, 11.401], [8.207, 6.273, 7.412], [3.06, 4.377, 6.319], [7.349, 2.369, 7.008], [9.003, 9.989, 17.661], [10.463, 5.131, 24.639], [6.966, 7.938, 24.695], [10.512, 2.28, 19.35], [1.717, 9.089, 24.264], [10.465, 10.381, 24.64], [8.714, 3.838, 24.268], [3.435, 1.037, 21.117], [1.715, 7.619, 22.873], [1.713, 5.095, 22.681], [3.464, 5.131, 24.635], [3.612, 4.335, 16.837], [8.945, 0.94, 19.098], [3.465, 1.255, 23.165], [10.27, 5.921, 17.029], [8.717, 9.088, 24.268], [6.962, 2.688, 24.696], [6.964, 1.252, 23.17], [1.714, 3.839, 24.263], [8.712, 2.368, 22.882], [10.399, 8.593, 13.975], [3.466, 6.505, 23.165], [8.738, 4.921, 20.616], [5.223, 10.344, 22.682], [1.787, 1.255, 19.078], [3.466, 7.941, 24.69], [5.22, 5.095, 22.683], [5.215, 3.839, 24.266], [3.425, 3.842, 20.275], [3.385, 8.956, 20.913], [10.185, 7.546, 15.793], [8.716, 7.618, 22.879], [6.86, 0.84, 20.895], [3.216, 6.992, 17.15], [8.714, 5.092, 22.685], [3.677, 7.714, 19.33], [1.796, 10.244, 20.573], [1.707, 5.501, 17.259], [5.217, 7.619, 22.877], [10.463, 1.253, 23.168], [10.69, 8.864, 17.221], [7.771, 10.215, 13.867], [10.589, 1.122, 21.044], [6.917, 6.225, 21.07], [8.714, 10.343, 22.686], [1.836, 0.103, 17.226], [6.964, 5.129, 24.642], [8.375, 8.408, 16.172], [3.535, 6.287, 20.964], [10.556, 3.765, 20.736], [1.713, 10.344, 22.681], [3.517, 2.681, 18.491], [10.468, 7.94, 24.691], [4.981, 10.359, 20.6], [5.218, 9.089, 24.266], [1.713, 2.368, 22.874], [1.696, 4.999, 20.55], [5.513, 6.933, 15.852], [3.05, 1.591, 16.887], [10.406, 6.244, 21.031], [6.966, 6.502, 23.169], [5.215, 2.37, 22.876], [10.464, 6.504, 23.167], [6.965, 10.379, 24.644], [3.466, 10.382, 24.634], [6.447, 2.201, 13.817], [3.463, 2.691, 24.689], [6.933, 3.654, 20.681], [5.217, 4.957, 20.487], [7.506, 4.817, 16.206], [10.465, 2.69, 24.693], [8.865, 3.556, 18.86], [2.651, 9.359, 18.553], [3.603, 5.291, 14.424], [9.362, 5.819, 14.405], [5.267, 6.278, 18.929], [8.934, 3.178, 14.611], [1.562, 3.775, 15.434], [1.594, 10.035, 12.637], [5.425, 3.732, 18.545], [8.377, 8.881, 19.153], [1.704, 6.449, 19.069], [9.048, 10.177, 20.701], [6.931, 5.508, 11.801], [10.73, 2.338, 15.485], [10.153, 7.5, 19.47], [1.486, 3.843, 18.508], [5.044, 9.476, 11.979], [6.966, 7.486, 19.47], [6.64, 9.421, 15.401], [8.312, 1.581, 13.296], [6.904, 2.183, 19.197], [10.736, 9.116, 20.292], [5.442, 8.788, 19.411], [8.543, 6.234, 19.105], [4.986, 0.231, 14.892], [8.591, 6.725, 11.886], [-0.006, 6.325, 12.501], [3.644, 7.218, 15.162], [5.475, 5.337, 17.156], [7.332, 0.256, 16.722], [8.722, 5.033, 17.656]]}, "run_times": ["melt and quench of 2 cells with the learned potential PET-MAD, 64 runs (174 atoms): 2,159 to 5,844 s each on 4 vCPUs (AMD EPYC, Intel Xeon).", "r²SCAN relaxation, 128 runs (174 atoms): 508 to 2,954 s each on 16 vCPUs (AMD EPYC, Intel Xeon).", "HSE06 single point, 4 runs (174 atoms): 959 to 1,443 s each on 16 vCPUs (AMD EPYC)."]}